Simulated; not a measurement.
{"formula": "ZnGaAlO4", "space_group": "Imma", "property": "point defect", "of": {"defect": "Ga on Al's site"}, "method": {"name": "DD-RSH-CAM supercell at one k-point, with the atoms held where r²SCAN left them after a search in PBEsol, and corrected for its size", "program": "VASP 6.6.1, with our DFT code for the band gap and the permittivities, and pydefect 0.10.1 for the correction"}, "notes": ["Charges from +2 to −2 were calculated, in a supercell of 84 atoms whose images lie 10.0 Å apart. There, at one mean-value k-point, away from Γ, VASP relaxed 15 defect structures with PBEsol, and then, with r²SCAN, the best at each charge that the defect held. A relaxation stops, often at its first step in the second functional, once it is predicted to gain under 4 meV more in the first or 8 meV in the second, and that gain is counted. One that runs out of steps may have up to 50 meV left. The size correction (after Kumagai and Oba) uses a static permittivity of 9.4 to 9.7 by axis.", "An electron that might trap itself beside it wasn't sought. Only the nearest neighbours are listed, so longer bonds may be left out.", "In our tests on nine oxides of Zn, Cd or main-group metals, DD-RSH-CAM's gap was always wider than the measured one, by 0.7 eV on average. So this gap may be too wide, and levels may lie nearer one edge or both than is given.", "The remaining notes are on the crystal's structure and ground state.", "The gap in r²SCAN is typically 20 to 30% too narrow, by our tests."], "caution": "Some of these results are doubtful; see the notes after them.", "values": {"host_band_gap_eV": 6.78, "stable_charges": null, "transition_levels": [{"charges": "+1/0", "above_valence_band_eV": null, "below_conduction_band_eV": null}]}, "structure": {"cell": {"a": 5.76, "b": 5.835, "c": 8.22}, "sites": [["Zn", "4e", 0, 0.25, 0.6266], ["Ga", "4a", 0, 0, 0], ["Al", "4c", 0.25, 0.25, 0.25], ["O", "8h", 0, 0.0309, 0.2414], ["O", "8i", 0.2298, 0.25, 0.0176]], "relaxed_in": "r²SCAN", "starting_structure": "a calculated one from the Alexandria database"}, "ground_state": {"method": "r²SCAN", "program": "our DFT code", "energy_above_hull_meV_per_atom": 8, "magnetic_order": "none"}, "notes_on_the_results": {"notes": ["VASP then ran DD-RSH-CAM on two of the defect's structures and on the perfect cell, with the atoms held. Those are the states that were stable in r²SCAN or might become so, and the hybrid hasn't tested any other charge. The valence-band top is the perfect cell's highest level, moved by r²SCAN's step from its k-point to the true top, and the gap of 6.8 eV is DD-RSH-CAM's by our DFT code. DD-RSH-CAM's share of exact exchange falls from 100% at short range to 28% at long range, which is the inverse of the crystal's electronic permittivity, and is half way between at 0.3 Å.", "The study in r²SCAN has these doubts. A hole traps itself beside it by 0.16 eV, and in the perfect crystal by 0.31 eV, so the defect hardly binds it, and the energy and levels at a charge of +1 aren't counted. The hybrid ran only on its structures, so a level beside a charge of +1 isn't settled here either.", "As the Fermi level rises through the gap, the defect's charge seems to go from +1 to 0. (+1/0) isn't settled, and came out 0.60 eV above the valence-band top and 6.18 eV below the conduction-band bottom. No negative state was found to be stable in the gap.", "Counting from the valence-band top, the study from r²SCAN's energies, in HSE06's gap of 5.1 eV, has (+1/0) at 0.16 eV. That puts (+1/0) 4.94 eV below HSE06's conduction-band bottom. That study's energy at a charge of +1 isn't plain r²SCAN's, whose self-interaction tends to spread a carrier. The trapped hole's energy is taken from its orbital, as calculated in the same structure without that carrier. Not all of that study's levels are settled.", "At a charge of 0, it has 6 O at 1.99 Å, where Al had 6 O at 1.92 Å. At a charge of +1, with one unpaired electron and 77% of the atoms' spin on two O, it has 6 O at 1.96 to 2.02 Å, where Al had 6 O at 1.92 Å.", "At a charge of +1, DD-RSH-CAM leaves a force of 1.4 eV/Å, net of any in the perfect cell, on an atom, so that state might gain up to some tenths of an eV by relaxing."], "on_the_method": {"known_error": "This sort of defect wasn't checked systematically, but donors' levels deeper than 0.1 eV were 0.4 eV from measured ones on average, and anion vacancies' 0.2 eV."}}, "run_times": {"this_property": ["Our DFT code, r²SCAN DFPT permittivity and Born charges with their ground state (14 atoms, 4×4×4 k-mesh, further k-points of its own for the field's response): 10 s on 16 vCPUs (AMD EPYC).", "Our DFT code, RPA@r²SCAN dielectric matrix at one q-point with its ground state (14 atoms, 4 k-points, 1,240 empty bands, 150 eV screening cutoff): 10 s on 16 vCPUs (AMD EPYC).", "Our DFT code, DD-RSH-CAM single point (14 atoms, 48 k-points): 13 s on 16 vCPUs (AMD EPYC 9R45).", "Our DFT code, DD-RSH-CAM's screened stand-in single point with band energies (14 atoms, 48 k-points, bands at 2 k-points): 32 s on 16 vCPUs (Intel Xeon).", "Our DFT code, r²SCAN single point (14 atoms, 4×4×4 k-mesh): 5 s on 4 vCPUs (Intel Xeon 6975P-C).", "Our DFT code, HSE06 single point with band energies (14 atoms, 48 k-points, bands at 2 k-points): 25 s on 16 vCPUs (Intel Xeon).", "Our DFT code, r²SCAN single point with band energies (14 atoms, 5×5×5 k-mesh, bands at 4 k-points): 9 s on 4 vCPUs (Intel Xeon 6975P-C).", "Our DFT code, r²SCAN DFPT Γ-point phonons, permittivity and Born charges with their ground state (14 atoms, 4×4×4 k-mesh, further k-points of its own for the field's response): 63 s on 4 vCPUs (Intel Xeon 6975P-C).", "pydefect, finite-size charge corrections, 17 runs: 2 to 4 s each on 4 vCPUs (AMD EPYC), summing to 42 s.", "Its runs, timed or not, include those on the perfect crystal, and the semilocal search for the defect's structures."]}}